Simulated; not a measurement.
{"material": "amorphous SiO₂/largely crystalline HfO₂ with an oxide layer of 50% Ga and 50% Ta", "family": "dipole layers between amorphous silica and largely crystalline hafnia", "design": {"dopant": "Ta", "codopant": "Ga", "share": 50}, "added_cations_1e14_per_cm2": {"Ga": 3.63, "Ta": 3.63}, "method": "Learned potentials made this structure. NEP89 quenched the two films, and PET-MAD relaxed them, and then, with every mass set to 25 u, melted the middle of the stack at 5000 K, held it at 3200 K for 4.5 ps, cooled it to 1400 K in 9 ps and then to 100 K, and relaxed it. r²SCAN at 500 eV (PAW, Γ point, dipole correction) then relaxed it for up to 12 steps, towards 0.12 eV/Å. Atoms tagged 0 stayed where the potentials put them, and those tagged 2 moved as one body. The undoped stacks' and crystalline oxides' values were calculated beforehand in the DFT code, with the same PAW files. A threshold shift is the vacuum step of a blank, which is the same stack with a layer of HfO₂, less this stack's.", "check_against_measurements": "This method missed its check: for six elements, differences between mean shifts were 0.32 V off, where 0.25 was allowed and predicting no change gives 0.44. That supports a large change's direction, and not its size. The other quantities are unchecked. No measured shift was compared for Ga.", "limits": "There is no silicon channel, gate metal or fixed charge, and the layer was put at the interface by hand. The potentials have no explicit long-range electrostatics. PET-MAD's energies favour large dipoles more than r²SCAN's do, so it probably exaggerates differences between layers. The slab's free faces can set its gap. The melt's height is fixed by an assumed volume for each oxide, which the added thickness mostly repeats.", "note": "This is one small glass. Its step scatters from glass to glass by 0.6 to 1.2 V, depending on the layer, so only the mean of many is a prediction. A state's shares are as the DFT code divides it among the atoms, and another division would give other shares.", "zero_of_the_shifts": "The blank only adds HfO₂ to HfO₂, which should shift nothing, yet its vacuum step lies 0.26 ± 0.05 V from that of the stack with no layer, for an unknown cause. So the zero of these shifts is unsure by about that much, and those from the blank were mostly more negative than the measured ones.", "threshold_shift_of_all_cells_V": {"mean": 0.022, "standard_error": 0.058, "cells": 127, "mean_from_the_stack_with_no_layer": 0.29}, "r2SCAN": {"vacuum_step_hafnia_less_silica_eV": -0.037, "slab_gap_eV": 3.126, "highest_filled_state_shares": {"O": 0.95, "Si": 0.0, "Hf": 0.05, "Ga": 0.0, "Ta": 0.0}, "lowest_empty_state_shares": {"O": 0.49, "Si": 0.51, "Hf": 0.0, "Ga": 0.0, "Ta": 0.0}, "threshold_shift_V": -1.551, "largest_force_left_eV_per_angstrom": 0.033, "dopants": {"Ga": {"effective_coordination_number": 4.1, "oxygen_bond_angstrom": 1.855, "share_of_its_oxygens_on_Si": 0.21, "share_of_its_oxygens_on_Hf": 0.79}, "Ta": {"effective_coordination_number": 4.89, "oxygen_bond_angstrom": 1.928, "share_of_its_oxygens_on_Si": 0.29, "share_of_its_oxygens_on_Hf": 0.53}}, "Si_O_Si_bridges": 42, "oxygens_on_one_Si": 11, "O_O_bonds": 0}, "structure_from_the_learned_potentials": {"cell_angstrom": [10.5, 10.5, 29.0], "elements": "O Si O O Si O O O O O O O Si Si O O Si Si O O Si O O O O O O Si Si O Si Si O Si Si Si O Si O O O Si Si O O O O O Si Si O O Si Si O O O O O O Si O O O O Si O O O O Si O O O O Hf O O Hf O O O O O O O Hf O O O O O O Hf O O O O Hf O O O Hf Hf O O Hf Hf O O O O O O O O Hf O Hf O Hf Hf O Hf O Hf O Hf O Hf Hf O Hf O O Hf O Hf Hf O O Hf O Hf O Ga O Ta O O O O O O Ga O O Ta O Ta Ta O O O O O Ga Ga", "tags": "111010100010011100000100100111111011000101011111000100100001010010110010122222112211112221212122112212111122211111121222122221212111212122211211111111111111111111111111", "positions_angstrom": [[1.474, 3.643, 11.756], [1.683, 7.71, 11.752], [10.483, 1.627, 10.521], [10.174, 3.996, 5.171], [4.977, 2.975, 14.45], [6.128, 1.006, 5.649], [5.328, 1.517, 9.935], [4.032, 7.667, 8.272], [0.287, 7.834, 7.487], [8.171, 8.088, 7.836], [3.354, 0.826, 11.787], [9.475, 1.37, 5.562], [5.433, 10.312, 6.543], [3.489, 3.688, 9.356], [9.811, 8.47, 9.798], [8.868, 10.188, 11.52], [9.619, 8.668, 8.237], [2.504, 10.096, 6.805], [2.319, 4.42, 5.549], [2.261, 8.677, 6.003], [0.765, 8.012, 5.942], [6.857, 7.149, 9.847], [1.303, 0.606, 6.432], [10.314, 9.224, 5.332], [8.407, 7.573, 11.882], [5.412, 8.695, 6.226], [7.575, 3.194, 5.473], [0.996, 4.914, 12.679], [4.772, 0.412, 11.104], [4.403, 4.304, 10.456], [6.909, 7.053, 11.467], [8.935, 1.22, 10.986], [10.374, 4.101, 9.703], [4.936, 7.294, 6.968], [5.046, 4.839, 11.956], [0.825, 2.995, 10.418], [6.409, 2.52, 7.775], [6.594, 1.3, 8.836], [6.242, 6.45, 7.415], [2.226, 2.762, 9.539], [8.523, 5.543, 8.395], [9.457, 8.704, 11.355], [10.264, 0.127, 6.216], [7.98, 1.295, 9.641], [8.591, 5.816, 15.027], [2.709, 8.05, 12.924], [6.518, 5.472, 11.698], [5.833, 7.947, 12.286], [9.132, 2.937, 5.879], [0.816, 5.0, 5.803], [6.099, 10.469, 8.026], [2.336, 7.992, 10.29], [6.217, 2.586, 6.15], [9.75, 4.507, 8.269], [1.127, 6.186, 11.701], [9.269, 3.171, 7.484], [0.504, 5.069, 7.401], [4.152, 6.164, 6.092], [0.719, 6.55, 5.239], [4.479, 9.544, 10.217], [3.755, 4.588, 6.322], [4.014, 5.949, 12.474], [2.544, 9.824, 8.397], [3.454, 4.271, 7.886], [0.384, 8.639, 12.1], [7.463, 6.754, 8.408], [5.092, 3.608, 12.949], [8.514, 2.179, 12.184], [3.888, 0.28, 6.402], [4.923, 3.544, 5.824], [3.378, 8.762, 9.326], [9.679, 10.195, 7.679], [1.557, 0.838, 19.283], [2.728, 2.404, 21.809], [0.002, 2.396, 22.004], [4.132, 7.646, 22.299], [2.76, 0.647, 23.76], [8.011, 0.648, 23.76], [10.398, 4.293, 18.579], [6.32, 2.023, 14.534], [10.496, 5.893, 22.008], [8.006, 4.147, 23.775], [1.542, 3.786, 19.547], [6.645, 4.186, 19.345], [4.213, 2.416, 18.137], [6.514, 5.868, 17.228], [9.378, 4.143, 22.299], [2.756, 4.145, 23.77], [0.321, 0.641, 23.819], [2.185, 10.223, 15.299], [2.719, 5.89, 21.812], [10.012, 4.497, 13.208], [7.969, 5.89, 21.814], [7.658, 5.977, 19.664], [7.978, 2.406, 21.814], [0.002, 9.391, 22.0], [4.012, 0.588, 20.105], [8.074, 0.423, 15.377], [1.469, 2.395, 23.391], [8.008, 7.644, 23.765], [6.874, 8.668, 15.082], [5.567, 7.65, 23.829], [6.287, 10.463, 14.183], [2.401, 0.853, 13.579], [0.665, 1.638, 13.53], [9.092, 4.14, 20.22], [4.132, 4.147, 22.299], [6.72, 2.399, 23.396], [5.248, 9.395, 22.007], [5.948, 0.284, 12.215], [6.651, 0.802, 19.811], [5.084, 3.913, 15.734], [9.216, 7.754, 19.999], [3.966, 4.124, 20.247], [6.676, 7.665, 19.794], [0.317, 7.644, 23.824], [5.251, 4.247, 17.692], [5.572, 0.647, 23.822], [9.384, 7.642, 22.296], [5.564, 4.147, 23.828], [7.783, 9.35, 19.682], [4.137, 0.649, 22.295], [2.756, 7.644, 23.766], [6.716, 5.896, 23.399], [5.253, 2.4, 22.006], [7.842, 2.459, 19.607], [5.245, 5.898, 22.013], [2.714, 9.419, 19.616], [2.726, 9.394, 21.811], [2.781, 5.756, 19.622], [10.224, 7.584, 18.052], [9.505, 2.354, 18.353], [1.468, 9.391, 23.391], [3.532, 7.621, 20.123], [7.978, 9.394, 21.812], [2.925, 2.386, 19.709], [0.314, 4.142, 23.825], [9.388, 0.643, 22.294], [6.718, 9.396, 23.393], [9.141, 0.616, 20.242], [9.032, 5.769, 18.215], [1.464, 5.891, 23.395], [5.797, 6.363, 14.452], [5.374, 0.68, 18.222], [8.997, 3.16, 15.18], [9.63, 2.643, 13.547], [0.47, 4.114, 16.662], [4.46, 7.494, 13.616], [1.26, 8.742, 18.563], [8.496, 7.824, 16.802], [1.585, 5.239, 14.16], [5.193, 0.236, 16.063], [0.34, 6.785, 16.191], [3.614, 2.106, 14.414], [8.005, 9.57, 16.59], [4.453, 9.548, 14.012], [0.949, 6.121, 18.902], [10.46, 5.23, 15.298], [9.364, 9.776, 18.042], [7.18, 6.761, 15.722], [3.719, 9.469, 15.958], [3.797, 5.474, 17.99], [6.837, 2.227, 17.559], [3.802, 7.662, 15.518], [3.819, 9.702, 17.899], [6.724, 9.667, 17.923], [10.318, 0.694, 18.803], [7.692, 2.176, 15.913]]}, "structure_after_r2SCAN": {"cell_angstrom": [10.5, 10.5, 29.0], "elements": "O Si O O Si O O O O O O O Si Si O O Si Si O O Si O O O O O O Si Si O Si Si O Si Si Si O Si O O O Si Si O O O O O Si Si O O Si Si O O O O O O Si O O O O Si O O O O Si O O O O Hf O O Hf O O O O O O O Hf O O O O O O Hf O O O O Hf O O O Hf Hf O O Hf Hf O O O O O O O O Hf O Hf O Hf Hf O Hf O Hf O Hf O Hf Hf O Hf O O Hf O Hf Hf O O Hf O Hf O Ga O Ta O O O O O O Ga O O Ta O Ta Ta O O O O O Ga Ga", "tags": "111010100010011100000100100111111011000101011111000100100001010010110010122222112211112221212122112212111122211111121222122221212111212122211211111111111111111111111111", "positions_angstrom": [[1.511, 3.572, 11.659], [1.654, 7.634, 11.691], [10.503, 1.541, 10.435], [10.174, 3.996, 5.171], [5.029, 2.875, 14.353], [6.128, 1.006, 5.649], [5.311, 1.501, 9.902], [4.032, 7.667, 8.272], [0.287, 7.834, 7.487], [8.171, 8.088, 7.836], [3.335, 0.805, 11.716], [9.475, 1.37, 5.562], [5.433, 10.312, 6.543], [3.518, 3.605, 9.32], [9.811, 8.461, 9.792], [8.875, 10.161, 11.511], [9.619, 8.668, 8.237], [2.504, 10.096, 6.805], [2.319, 4.42, 5.549], [2.261, 8.677, 6.003], [0.765, 8.012, 5.942], [6.858, 7.152, 9.835], [1.303, 0.606, 6.432], [10.314, 9.224, 5.332], [8.418, 7.531, 11.866], [5.412, 8.695, 6.226], [7.575, 3.194, 5.473], [0.983, 4.846, 12.54], [4.753, 0.38, 11.051], [4.469, 4.21, 10.391], [6.927, 6.997, 11.445], [8.951, 1.171, 10.915], [10.377, 4.041, 9.68], [4.936, 7.294, 6.968], [5.101, 4.756, 11.879], [0.844, 2.91, 10.338], [6.409, 2.52, 7.775], [6.594, 1.3, 8.836], [6.242, 6.45, 7.415], [2.242, 2.683, 9.458], [8.523, 5.543, 8.395], [9.455, 8.671, 11.351], [10.264, 0.127, 6.216], [7.999, 1.233, 9.58], [8.521, 5.654, 14.896], [2.688, 7.904, 12.861], [6.571, 5.408, 11.636], [5.847, 7.88, 12.252], [9.132, 2.937, 5.879], [0.816, 5.0, 5.803], [6.099, 10.469, 8.026], [2.294, 7.982, 10.242], [6.217, 2.586, 6.15], [9.75, 4.507, 8.269], [1.081, 6.121, 11.561], [9.269, 3.171, 7.484], [0.504, 5.069, 7.401], [4.152, 6.164, 6.092], [0.719, 6.55, 5.239], [4.472, 9.506, 10.19], [3.755, 4.588, 6.322], [4.033, 5.856, 12.336], [2.544, 9.824, 8.397], [3.454, 4.271, 7.886], [0.38, 8.577, 12.089], [7.463, 6.754, 8.408], [5.166, 3.525, 12.865], [8.492, 2.187, 12.04], [3.888, 0.28, 6.402], [4.923, 3.544, 5.824], [3.36, 8.745, 9.314], [9.679, 10.195, 7.679], [1.567, 0.653, 19.03], [2.742, 2.2, 21.548], [0.016, 2.191, 21.742], [4.146, 7.441, 22.038], [2.774, 0.443, 23.499], [8.026, 0.443, 23.499], [10.42, 4.088, 18.338], [6.329, 1.865, 14.394], [10.51, 5.688, 21.747], [8.02, 3.942, 23.514], [1.561, 3.618, 19.323], [6.66, 3.956, 19.189], [4.198, 2.21, 17.896], [6.515, 5.703, 17.212], [9.393, 3.938, 22.038], [2.77, 3.94, 23.508], [0.335, 0.436, 23.558], [2.153, 10.193, 15.138], [2.733, 5.686, 21.551], [9.984, 4.444, 13.047], [7.983, 5.686, 21.552], [7.662, 5.77, 19.378], [7.993, 2.202, 21.552], [0.017, 9.186, 21.739], [4.02, 0.402, 19.867], [8.084, 0.256, 15.196], [1.484, 2.191, 23.13], [8.023, 7.439, 23.503], [6.843, 8.484, 14.949], [5.581, 7.446, 23.568], [6.279, 10.303, 14.066], [2.362, 0.877, 13.493], [0.621, 1.632, 13.402], [9.118, 3.928, 19.958], [4.146, 3.942, 22.038], [6.735, 2.194, 23.135], [5.262, 9.19, 21.746], [5.944, 0.218, 12.119], [6.67, 0.587, 19.632], [5.208, 3.775, 15.652], [9.223, 7.543, 19.745], [4.009, 3.934, 19.939], [6.694, 7.469, 19.572], [0.331, 7.439, 23.563], [5.2, 4.061, 17.632], [5.586, 0.442, 23.56], [9.398, 7.437, 22.035], [5.579, 3.942, 23.567], [7.782, 9.138, 19.448], [4.152, 0.444, 22.034], [2.771, 7.439, 23.505], [6.73, 5.691, 23.138], [5.267, 2.195, 21.745], [7.881, 2.239, 19.382], [5.259, 5.694, 21.752], [2.72, 9.22, 19.389], [2.74, 9.189, 21.55], [2.766, 5.573, 19.373], [10.233, 7.399, 17.843], [9.538, 2.152, 18.077], [1.483, 9.186, 23.13], [3.54, 7.427, 19.865], [7.992, 9.189, 21.551], [2.91, 2.185, 19.463], [0.329, 3.938, 23.564], [9.403, 0.438, 22.033], [6.733, 9.191, 23.132], [9.175, 0.423, 19.976], [9.061, 5.541, 17.946], [1.479, 5.686, 23.134], [5.729, 6.185, 14.372], [5.392, 0.497, 18.051], [8.966, 3.052, 15.071], [9.574, 2.606, 13.429], [0.545, 3.992, 16.427], [4.445, 7.366, 13.54], [1.27, 8.572, 18.324], [8.431, 7.62, 16.685], [1.58, 5.15, 14.008], [5.168, 0.105, 15.884], [0.307, 6.707, 15.947], [3.61, 2.092, 14.317], [8.022, 9.377, 16.385], [4.432, 9.41, 13.881], [0.939, 5.938, 18.665], [10.434, 5.12, 15.127], [9.386, 9.577, 17.788], [7.122, 6.559, 15.645], [3.668, 9.372, 15.788], [3.749, 5.318, 17.722], [6.86, 2.003, 17.411], [3.743, 7.552, 15.394], [3.843, 9.526, 17.708], [6.724, 9.494, 17.703], [10.336, 0.494, 18.526], [7.696, 2.004, 15.771]]}, "run_times": ["melt and quench of 2 cells with the learned potential PET-MAD, 64 runs (168 atoms): 1,980 to 5,431 s each on 4 vCPUs (AMD EPYC, Intel Xeon).", "r²SCAN relaxation, 128 runs (168 atoms): 87 to 1,129 s each on 16 vCPUs (AMD EPYC, Intel Xeon).", "HSE06 single point, 4 runs (168 atoms): 411 to 964 s each on 16 vCPUs (AMD EPYC, Intel Xeon)."]}